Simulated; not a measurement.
{"formula": "C8H15F6N2P", "space_group": "P2_1/m", "property": "relaxed structure and formation energy", "method": {"name": "r²SCAN+rVV10", "program": "dft", "known_error": "On molecular and organic crystals with hydrogen in our tests, none with a Hubbard U, it put 14 formation energies 0.1 eV per atom below their measured enthalpies, and made volumes 5% too small, on average. Its competing phases and elements may have used any of our builds. Put on one zero, their energies agreed within 0.13 meV per atom in nine of ten, but about one magnetic run in fifty ended in another state."}, "notes": ["The hull is built from a list of measured and predicted phases of these elements, in the same method. Most of those were relaxed by a learned potential and then loosely by DFT, which in a few left the potential's cell as it was.", "The formation energy leaves out zero-point energy, which matters with so much hydrogen.", "The cohesive energy is relative to free atoms, and not to free molecules.", "An organic compound can lie far above the hull and still keep, since its bonds change only over high barriers.", "The groups are judged by their atoms' distances, and leave out bonds to metals.", "A label such as C1 counts that element's sites, in the structure's order.", "The formation energy is relative to graphite, H₂ molecules, black P (measured enthalpies usually start from red P or else from white P, which lies higher), N₂ molecules and F₂ molecules.", "Our list of phases has no other structure of this formula, so none was compared.", "In a crystal of molecules, the gap in r²SCAN+rVV10 was typically 35 to 45% narrower than by G₀W₀ in our tests."], "structure": {"cell": {"a": 7.916, "b": 8.273, "c": 8.987, "beta": 104.5}, "sites": [["C", "2e", -0.0022, 0.25, 0.3479], ["C", "2e", 0.188, 0.25, 0.4378], ["C", "2e", 0.2406, 0.25, 0.1725], ["C", "2e", 0.3674, 0.25, 0.9474], ["C", "2e", 0.478, 0.25, 0.3623], ["C", "2e", 0.5276, 0.25, 0.228], ["C", "4f", 0.2308, 0.0987, 0.5368], ["H", "2e", 0.1068, 0.25, 0.1073], ["H", "2e", 0.2308, 0.25, 0.8855], ["H", "2e", 0.5553, 0.25, 0.4794], ["H", "2e", 0.6541, 0.25, 0.204], ["H", "2e", 0.9176, 0.25, 0.43], ["H", "4f", 0.0335, 0.6425, 0.7243], ["H", "4f", 0.1488, 0.0975, 0.6181], ["H", "4f", 0.2046, -0.0099, 0.4665], ["H", "4f", 0.3671, 0.098, 0.6022], ["H", "4f", 0.4326, 0.1431, 0.9181], ["P", "2e", 0.8084, 0.25, 0.8229], ["N", "2e", 0.2985, 0.25, 0.3252], ["N", "2e", 0.3772, 0.25, 0.1114], ["F", "2e", 0.8333, 0.25, 0.6489], ["F", "2e", 0.7841, 0.25, -0.0038], ["F", "4f", 0.0435, 0.6118, 0.1307], ["F", "4f", 0.34, 0.6118, 0.2258]], "relaxed_in": "r²SCAN+rVV10", "before_relaxation": {"source": "a measured one from the Crystallography Open Database", "space_group": "P2_1/m", "cell": {"a": 8.139, "b": 8.48, "c": 9.133, "beta": 103.7}, "sites": [["C", "2e", 0.0109, 0.25, 0.365], ["C", "2e", 0.1983, 0.25, 0.4445], ["C", "2e", 0.2392, 0.25, 0.179], ["C", "2e", 0.3499, 0.25, 0.95], ["C", "2e", 0.4742, 0.25, 0.3546], ["C", "2e", 0.515, 0.25, 0.2218], ["C", "4f", 0.2435, 0.102, 0.5402], ["H", "2e", 0.126, 0.25, 0.13], ["H", "2e", 0.24, 0.25, 0.896], ["H", "2e", 0.552, 0.25, 0.458], ["H", "2e", 0.618, 0.25, 0.197], ["H", "2e", 0.962, 0.25, 0.434], ["H", "4f", 0.02, 0.653, 0.696], ["H", "4f", 0.18, 0.099, 0.617], ["H", "4f", 0.22, 0.01, 0.481], ["H", "4f", 0.363, 0.1, 0.586], ["H", "4f", 0.398, 0.174, 0.924], ["P", "2e", 0.8034, 0.25, 0.8298], ["N", "2e", 0.299, 0.25, 0.3274], ["N", "2e", 0.3664, 0.25, 0.1129], ["F", "2e", 0.8015, 0.25, 0.6549], ["F", "2e", 0.8067, 0.25, 0.0032], ["F", "4f", 0.0548, 0.617, 0.1442], ["F", "4f", 0.3388, 0.6174, 0.1996]]}}, "values": {"formation_energy_eV_per_atom": -0.781, "energy_above_hull_meV_per_atom": 101, "cohesive_energy_eV_per_atom": 4.38, "band_gap_eV": 5.44, "gap_is_direct": true, "least_direct_gap_eV": 5.44, "density_g_per_cm3": 1.66, "volume_Å3_per_atom": 8.9, "magnetic_order": "none", "covalent_groups_of_non_metals_per_formula_unit": {"C8H15N2": 1, "PF6": 1}, "dimensions_of_bonding": 0, "is_polar": false, "nearest_neighbours_Å": {"C–H": 1.07, "C–N": 1.33, "P–F": 1.62}, "neighbours": {"C1 and C7": "3 H at 1.09 Å and 1 C at 1.52 Å", "C2": "1 N at 1.49 Å and 3 C at 1.52 Å", "C3": "1 H at 1.07 Å and 2 N at 1.33 Å (N–C–N 109°)", "C4": "3 H at 1.09 Å and 1 N at 1.46 Å", "C5 and C6": "1 H at 1.08 Å, 1 C at 1.36 Å and 1 N at 1.37 to 1.38 Å (C–C–N 107°)", "H1, H2, H3, H4, H5, H6, H7, H8, H9 and H10": "1 C at 1.07 to 1.09 Å", "P": "6 F at 1.62 Å", "N1 and N2": "3 C at 1.33 to 1.49 Å", "F1, F2, F3 and F4": "1 P at 1.62 Å"}, "lowest_mixture_of_other_formulas": [{"formula": "CH4", "space_group": "I-43m", "share_of_atoms": 0.312, "formation_energy_eV_per_atom": -0.258, "structure_is_from": "the Materials Project"}, {"formula": "PNH3F5", "space_group": "P2_1/c", "share_of_atoms": 0.312, "formation_energy_eV_per_atom": -1.989, "structure_is_from": "the Materials Project"}, {"formula": "NH4F", "space_group": "P-43m", "share_of_atoms": 0.188, "formation_energy_eV_per_atom": -0.962, "structure_is_from": "our own calculations"}, {"formula": "C", "share_of_atoms": 0.188}], "energy_above_that_mixture_meV_per_atom": 101}, "measured": ["Measured at 153 K: a = 8.139 Å, b = 8.480 Å, c = 9.133 Å and β = 103.70° (Reichert et al., Crystal Growth & Design, 2007; COD 4504068). The relaxed volume is 7.0% smaller. In the measured cell, the relaxed fractional coordinates put every atom but H within 0.28 Å of its measured place, and every H within 0.40 Å. A measured place of H is often rough, above all where it was found with X-rays, which hardly see H and put it too near the atom that it is bonded to."], "notes_on_the_results": {"notes": ["DFT reaches this structure both by itself and after a learned potential has taken the relaxation's first steps. No distortion of lower symmetry was looked for, except any that an order of spins or orbitals brings, so the crystal may be unstable against one.", "Its volume ends 7% smaller than in the measured structure from which it began. The calculation leaves out thermal and zero-point expansion.", "The strongest bonds, judged by their lengths, form separate C₈H₁₅N₂ and PF₆ groups, and the shortest contact between those is H–F at 2.23 Å. Between atoms other than H it is F–F at 2.93 Å.", "The NH₄F in the mixture lies 11 meV per atom below a measured form, which is in space group P6_3mc (COD 2107259).", "No moments survive from a start with parallel spins.", "The band gap is direct, at the zone-boundary point k = (0, 0, 0.5). Here k is in the reciprocal axes of the conventional cell."]}, "run_times": {"relaxation_and_ground_state": ["The learned potential PET-MAD, first guess at the structure, which DFT may not use (64 atoms): 27 s on 4 vCPUs (Intel Xeon).", "r²SCAN+rVV10 single point, 2 runs (64 atoms, 3×3×3 k-mesh, spin-polarised): 16 s each on 16 vCPUs.", "r²SCAN+rVV10 relaxation, 4 runs (64 atoms): from 12 s (12 k-points, 5 steps) to 21 s (3×3×3 k-mesh, 11 steps) on 16 vCPUs (AMD EPYC), summing to 71 s.", "r²SCAN+rVV10 single point with band energies, 3 runs (64 atoms, 3×3×3 k-mesh): from 12 s (bands at 31 k-points) to 24 s (bands at 57 k-points) on 16 vCPUs, summing to 48 s.", "Together these used 42 vCPU-minutes."]}}